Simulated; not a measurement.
{"material": "amorphous In₉₀Si₁₀ oxide", "family": "amorphous oxide semiconductors", "design": {"base": "In", "second": "Si", "second_percent": 10, "third": null, "third_percent": 0, "fourth": null, "fourth_percent": 0}, "nominal_atomic_percent": {"In": 35.29, "O": 60.78, "Si": 3.92}, "method": "One cell of this glass, which learned potentials quenched from the melt and DFT then relaxed. One cell's values scatter about the glass's. Springs kept the hot anions from pairing. So fast a quench leaves more disorder than a real glass has, and the composition may really crystallise or unmix. VASP then calculated the cells in r²SCAN+rVV10 at one k-point, without spin. A learned potential proposes how the ions follow a strain or a field, and directions in which it slides are pinned. That can leave one cell's modulus a fifth too high. The moduli are Voigt's averages, an upper bound. Neighbours are counted within 1.32 times the cation's usual distance to its three nearest anions, and their means are over the cations. The mean bond length averages each kind of bond's median. The formation energy is from the elements' crystals and molecules, with no correction. The electrons' responses are plain r²SCAN's. The spectrum is of independent electrons on a finer mesh, with the empty bands raised by HSE06's shift. Tauc's line is fitted where α is 30,000 to 200,000 per cm, and no gap is given where it ends well below the cells' lowest transitions. The index is at 633 nm, from ε∞ in a finite field, with that spectrum's dispersion.", "check_against_measurements": {"summary": "Against measurements on dense films and bulk glasses of oxides and oxynitrides, this method's mean error, and its root-mean-square error in a change, were: density 1% low and 5% (45 cases); Young's modulus 18% low and 21% (29 cases); index 1% high and 3% (34 cases); dielectric constant κ 3% low and 37% (76 cases); Tauc gap 13% low and 23% (31 cases, and 1 with no value). Over amorphous materials of all sorts, they were 1% high and 2% for 50 bond lengths, and 1% high and 13% for 53 coordination numbers. No formation energy or thermal conductivity was compared.", "properties": {"density": {"bar": "met", "least_change_taken_as_resolved": "12%"}, "Young's modulus": {"bar": "missed, with an error in a change of 21% (23% among films), against a bar of 11% and 64% for predicting no change", "least_change_taken_as_resolved": "26%"}, "refractive index": {"bar": "missed, with an error in a change of 4.1% among films, against a bar of 3.5% and 19% for predicting no change", "least_change_taken_as_resolved": "7%"}, "dielectric constant κ": {"bar": "missed, with an error in a change of 37% (45% among films), against a bar of 15% and 90% for predicting no change", "least_change_taken_as_resolved": "57%"}, "mean bond length": {"bar": "missed, with an error in a change of 2.7% among films, against a bar of 2% and 22% for predicting no change", "least_change_taken_as_resolved": "4%"}, "mean coordination number": {"bar": "missed, with an error in a change of 13% (15% among films), against a bar of 10% and 69% for predicting no change", "least_change_taken_as_resolved": "17%"}}}, "atoms_in_the_cell": {"In": 36, "O": 62, "Si": 4}, "density_g_per_cm3": 6.459, "youngs_modulus_gpa": 101.573, "mean_coordination": 5.375, "mean_bond_length_angstrom": 2.11, "formation_energy_ev_per_atom": -1.918, "bulk_modulus_gpa": 99.865, "shear_modulus_gpa": 38.171, "failures": [], "structure_from_the_learned_potential": {"cubic_cell_side_angstrom": 11.056, "positions_angstrom": {"In": [[2.776, 9.732, 8.684], [8.115, 5.015, 5.043], [3.763, 1.603, 3.287], [5.379, 7.402, 10.582], [8.623, 6.946, 9.521], [3.325, 0.507, 6.096], [8.49, 1.301, 6.58], [5.443, 4.195, 3.0], [2.98, 9.243, 4.052], [10.275, 2.869, 2.19], [7.839, 1.309, 0.65], [0.081, 10.526, 3.206], [2.178, 2.455, 8.506], [5.403, 8.19, 7.513], [5.774, 7.412, 2.613], [3.998, 6.269, 5.025], [8.115, 5.226, 1.337], [3.01, 6.093, 8.868], [2.17, 8.209, 0.818], [10.814, 5.116, 7.485], [0.285, 5.605, 0.177], [5.36, 1.265, 8.871], [5.002, 3.631, 10.825], [8.576, 8.755, 1.04], [10.823, 10.605, 10.596], [6.123, 9.856, 4.924], [2.371, 4.859, 2.39], [0.665, 2.998, 5.286], [10.035, 2.701, 9.674], [4.857, 4.017, 6.965], [2.049, 1.91, 0.716], [7.905, 10.178, 9.148], [10.885, 6.143, 3.791], [4.953, 10.677, 0.526], [9.168, 8.431, 6.528], [0.287, 10.814, 6.579]], "O": [[7.293, 8.933, 3.214], [9.077, 3.101, 0.475], [3.388, 0.484, 1.582], [8.403, 1.622, 2.674], [10.988, 7.518, 5.466], [9.535, 6.814, 7.739], [9.479, 10.347, 7.407], [8.414, 7.197, 4.967], [1.466, 10.495, 4.889], [1.182, 8.949, 7.323], [0.967, 3.795, 1.11], [4.509, 10.584, 9.577], [6.928, 5.642, 3.377], [7.04, 0.519, 7.923], [7.045, 8.968, 6.532], [5.872, 2.088, 3.3], [7.32, 0.482, 4.901], [1.357, 4.678, 4.183], [7.095, 10.283, 0.387], [4.616, 4.291, 4.939], [2.441, 7.595, 5.253], [7.025, 4.767, 6.897], [0.643, 1.406, 2.43], [5.999, 3.371, 8.787], [4.361, 10.874, 4.303], [10.134, 4.732, 5.543], [1.112, 6.5, 2.012], [1.623, 9.73, 10.467], [1.916, 0.469, 7.731], [3.124, 4.243, 8.06], [4.435, 5.582, 10.446], [3.681, 3.293, 1.95], [9.349, 8.962, 10.09], [0.55, 3.1, 7.375], [1.765, 6.776, 10.427], [6.431, 4.088, 1.175], [1.661, 9.246, 2.505], [3.941, 7.978, 9.087], [4.863, 8.189, 4.324], [0.697, 1.527, 10.152], [7.83, 2.902, 4.98], [3.408, 2.382, 10.202], [4.123, 6.007, 2.841], [10.357, 1.333, 5.538], [9.543, 9.583, 4.496], [4.092, 9.729, 6.829], [1.465, 6.341, 7.338], [4.611, 6.314, 7.018], [4.276, 1.939, 7.248], [9.459, 6.46, 0.303], [9.537, 7.635, 2.665], [10.846, 4.597, 9.489], [9.115, 0.74, 10.045], [4.405, 8.559, 1.078], [2.544, 2.056, 4.894], [8.635, 3.008, 8.063], [7.726, 5.089, 9.554], [6.992, 7.194, 0.913], [9.982, 10.303, 1.451], [9.541, 4.698, 2.863], [6.828, 8.159, 9.188], [5.912, 1.594, 10.969]], "Si": [[7.347, 1.779, 3.915], [1.259, 7.629, 6.38], [7.423, 4.102, 8.336], [8.706, 8.341, 3.844]]}}, "structure_relaxed_by_dft": {"cubic_cell_side_angstrom": 11.043, "positions_angstrom": {"In": [[2.773, 9.715, 8.679], [8.1, 5.005, 5.022], [3.751, 1.599, 3.285], [5.376, 7.421, 10.566], [8.616, 6.953, 9.522], [3.31, 0.504, 6.086], [8.491, 1.307, 6.572], [5.437, 4.183, 2.983], [2.976, 9.233, 4.043], [10.259, 2.87, 2.193], [7.834, 1.314, 0.645], [0.07, 10.529, 3.215], [2.166, 2.446, 8.508], [5.399, 8.169, 7.5], [5.764, 7.409, 2.607], [3.984, 6.252, 5.006], [8.104, 5.224, 1.33], [3.007, 6.077, 8.857], [2.168, 8.202, 0.831], [10.787, 5.095, 7.481], [0.286, 5.601, 0.185], [5.351, 1.257, 8.851], [5.009, 3.627, 10.796], [8.56, 8.768, 1.043], [10.814, 10.599, 10.588], [6.106, 9.844, 4.934], [2.363, 4.857, 2.394], [0.657, 2.994, 5.286], [10.03, 2.698, 9.658], [4.847, 4.014, 6.953], [2.049, 1.922, 0.723], [7.902, 10.169, 9.121], [10.866, 6.133, 3.797], [4.95, 10.68, 0.535], [9.154, 8.407, 6.525], [0.284, 10.797, 6.579]], "O": [[7.273, 8.937, 3.208], [9.072, 3.109, 0.473], [3.375, 0.484, 1.577], [8.406, 1.617, 2.672], [10.962, 7.5, 5.47], [9.518, 6.791, 7.737], [9.47, 10.333, 7.414], [8.392, 7.184, 4.953], [1.465, 10.472, 4.895], [1.183, 8.93, 7.324], [0.966, 3.792, 1.12], [4.5, 10.566, 9.575], [6.911, 5.645, 3.36], [7.038, 0.537, 7.906], [7.048, 8.952, 6.531], [5.864, 2.07, 3.284], [7.315, 0.472, 4.904], [1.374, 4.674, 4.198], [7.087, 10.27, 0.386], [4.62, 4.274, 4.921], [2.43, 7.581, 5.24], [7.012, 4.769, 6.874], [0.645, 1.413, 2.443], [6.001, 3.365, 8.762], [4.355, 10.862, 4.286], [10.12, 4.716, 5.532], [1.101, 6.498, 2.027], [1.615, 9.704, 10.456], [1.911, 0.462, 7.733], [3.106, 4.226, 8.044], [4.469, 5.58, 10.404], [3.672, 3.287, 1.942], [9.355, 8.958, 10.081], [0.523, 3.064, 7.379], [1.785, 6.755, 10.432], [6.434, 4.069, 1.165], [1.645, 9.244, 2.506], [3.937, 7.966, 9.07], [4.859, 8.169, 4.33], [0.701, 1.523, 10.153], [7.817, 2.897, 4.972], [3.406, 2.385, 10.193], [4.114, 6.0, 2.824], [10.346, 1.325, 5.512], [9.534, 9.573, 4.5], [4.107, 9.727, 6.821], [1.461, 6.318, 7.333], [4.599, 6.298, 6.998], [4.28, 1.935, 7.221], [9.453, 6.448, 0.305], [9.519, 7.638, 2.652], [10.859, 4.588, 9.484], [9.104, 0.748, 10.024], [4.4, 8.557, 1.091], [2.528, 2.056, 4.887], [8.641, 3.024, 8.041], [7.72, 5.093, 9.542], [6.989, 7.194, 0.904], [9.97, 10.312, 1.454], [9.525, 4.694, 2.87], [6.83, 8.161, 9.172], [5.909, 1.591, 10.948]], "Si": [[7.339, 1.765, 3.909], [1.255, 7.61, 6.376], [7.419, 4.108, 8.316], [8.686, 8.34, 3.837]]}}, "run_times": ["melt and quench on the learned potential PET-MAD-S 1.6 (with VASP's single points, to correct its pressure), 6 runs (102 atoms): 2,757 to 6,302 s each on 16 vCPUs (AMD EPYC).", "r²SCAN+rVV10 relaxation in VASP, 6 runs (102 atoms): 887 to 3,512 s each on 16 vCPUs (AMD EPYC).", "r²SCAN response to a field in VASP, 4 runs (102 atoms): 1,784 to 3,032 s each on 16 vCPUs (AMD EPYC, Intel Xeon).", "r²SCAN+rVV10 force constants in VASP, 4 runs (102 atoms): 884 to 1,719 s each on 16 vCPUs (AMD EPYC).", "r²SCAN+rVV10 elastic constants in VASP, 5 runs (102 atoms): 1,376 to 2,498 s each on 16 vCPUs (AMD EPYC, Intel Xeon).", "HSE06 levels in VASP, 4 runs (102 atoms): 200 to 789 s each on 16 vCPUs (AMD EPYC, Intel Xeon).", "r²SCAN optical spectrum in VASP, 4 runs (102 atoms): 1,106 to 1,489 s each on 16 vCPUs (AMD EPYC, Intel Xeon).", "r²SCAN+rVV10 elastic constants in VASP, with no result: 1,602 s on 16 vCPUs (Intel Xeon)."]}